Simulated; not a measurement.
{"formula": "Ti6C2O2N", "space_group": "C2/m", "property": "relaxed structure and formation energy", "method": {"name": "r²SCAN", "program": "dft", "known_error": "On compounds other than oxides and halides in our tests, it missed measured formation enthalpies by 0.06 eV per atom and volumes by 1.6% on average. Its competing phases and elements may have used any of our builds. Put on one zero, their energies agreed within 0.13 meV per atom in nine of ten, but about one magnetic run in fifty ended in another state."}, "notes": ["A learned potential took the relaxation's first steps, and DFT finished it. No distortion of lower symmetry was looked for, except any that an order of spins or orbitals brings, so the crystal may be unstable against one.", "The hull is built from a list of measured and predicted phases of these elements, in the same method. Most of those were relaxed by a learned potential and then loosely by DFT, which in a few left the potential's cell as it was.", "In our tests the cohesive energies of 22 transition metals missed by 0.4 eV per atom on average, and a compound carries its elements' errors in proportion.", "The states at the Fermi level are averaged over about 0.1 eV.", "A label such as Ti1 counts that element's sites, in the structure's order.", "The formation energy is relative to ω-Ti (lower in r²SCAN than its usual form), graphite, O₂ molecules and N₂ molecules.", "Our list of phases has no other structure of this formula, so none was compared."], "structure": {"cell": {"a": 5.258, "b": 9.045, "c": 5.212, "beta": 109.54}, "sites": [["Ti", "4i", 0.2502, 0, 0.7705], ["Ti", "8j", 0.2427, 0.1708, 0.2375], ["C", "4g", 0, 0.3336, 0], ["O", "4h", 0, 0.1654, 0.5], ["N", "2a", 0, 0, 0]], "relaxed_in": "r²SCAN", "before_relaxation": {"source": "a calculated one from the Alexandria database", "space_group": "C2/m", "cell": {"a": 5.273, "b": 9.086, "c": 5.253, "beta": 109.5}, "sites": [["Ti", "4i", 0.2493, 0, 0.7714], ["Ti", "8j", 0.2424, 0.1709, 0.237], ["C", "4g", 0, 0.3338, 0], ["O", "4h", 0, 0.1658, 0.5], ["N", "2a", 0, 0, 0]]}}, "values": {"formation_energy_eV_per_atom": -1.827, "energy_above_hull_meV_per_atom": 9, "cohesive_energy_eV_per_atom": 6.72, "band_gap_eV": 0.0, "states_at_fermi_level_per_eV_per_atom": 0.47, "unenhanced_sommerfeld_coefficient_mJ_per_K2_per_mol_of_atoms": 1.1, "density_g_per_cm3": 5.08, "volume_Å3_per_atom": 10.62, "magnetic_order": "none", "dimensions_of_bonding": 3, "is_polar": false, "nearest_neighbours_Å": {"Ti–N": 2.05, "Ti–C": 2.07, "Ti–O": 2.16}, "neighbours": {"Ti1": "1 N at 2.05 Å, 2 C at 2.09 Å, 2 O at 2.17 Å and 12 Ti at 2.89 to 3.17 Å", "Ti2": "2 C at 2.07 and 2.12 Å, 1 N at 2.12 Å, 2 O at 2.16 Å and 12 Ti at 2.88 to 3.17 Å", "C": "6 Ti (2 at 2.07, 2 at 2.09 and 2 at 2.12 Å)", "O": "6 Ti (4 at 2.16 and 2 at 2.17 Å)", "N": "6 Ti (2 at 2.05 and 4 at 2.12 Å)"}, "lowest_mixture_of_other_formulas": [{"formula": "Ti6C3O2", "space_group": "C2/m", "share_of_atoms": 0.667, "formation_energy_eV_per_atom": -1.682, "structure_is_from": "Alexandria"}, {"formula": "Ti6N5", "space_group": "C2/m", "share_of_atoms": 0.167, "formation_energy_eV_per_atom": -1.854, "structure_is_from": "Alexandria"}, {"formula": "TiO", "space_group": "P-62m", "share_of_atoms": 0.121, "formation_energy_eV_per_atom": -2.804, "structure_is_from": "the Materials Project"}, {"formula": "Ti2N", "space_group": "P4_2/mnm", "share_of_atoms": 0.045, "formation_energy_eV_per_atom": -1.458, "structure_is_from": "the Materials Project"}], "energy_above_that_mixture_meV_per_atom": 9}, "notes_on_the_results": {"notes": ["Through its 2 C, 2 O and 1 N, each Ti shares edges with 8 Ti, and corners with 9 Ti (Ti–C/O/N–Ti 93 to 180°).", "No lower state came from starting with parallel or opposed spins."]}, "run_times": {"relaxation_and_ground_state": ["The learned potential PET-MAD, first guess at the structure, which DFT may not use (11 atoms): 11 s on 4 vCPUs (AMD EPYC).", "r²SCAN single point, 2 runs (11 atoms): 11 s (288 k-points, light settings) and 14 s (100 k-points, spin-polarised) on 4 vCPUs (AMD EPYC).", "r²SCAN single point, 9 runs: from 5 s to 12 s (both of those: 11 atoms, 288 k-points, spin-polarised, light settings) on 16 vCPUs (AMD EPYC), summing to 83 s.", "r²SCAN relaxation (11 atoms, 288 k-points, 6 steps): 11 s on 16 vCPUs (AMD EPYC).", "r²SCAN single point with band energies (11 atoms, 448 k-points, bands at 583 k-points): 15 s on 16 vCPUs (AMD EPYC).", "Together these used 31 vCPU-minutes."]}}